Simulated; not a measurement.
{"series": "Zn vacancy at the dislocations of ZnO", "what_changes": "the dislocation", "about": "These values are gathered from the members' own records, and the series may have further members that aren't given here. A pair of members is compared in the methods that have both. The methods disagree on it if two put it in opposite orders, each by more than any stated margin, and it's otherwise too close to tell if one is within that margin. Signs are counted likewise. A percentage is null where the mean size is within the margin. Agreement between methods doesn't show that they're right.", "quantities": [{"quantity": "the binding energy at the best place found, with the Fermi level at mid-gap unless a note says otherwise, in eV (positive for attraction)", "methods_and_checks": ["Plane-wave PAW DFT, on periodic arrays of dislocations 1 to 4 nm apart. r²SCAN relaxed the structures, and the other methods are single points. This kind of calculation missed its small check against measurements. In Si, r²SCAN binds neutral O 44% and neutral B 90% more strongly than measured, and neutral Au 53% more weakly, though measurements average over sites. A weaker check of sites, mostly against images of nitride alloys, passed with 9 of 10: in eight cases in GaN, AlN and diamond (four from one experiment) r²SCAN puts the solute on the observed side of the core, as its size alone would, and in GaN it picks the dislocation that gathers more Al, but not the one that gathers more Mg. Binding energies in other hosts, and the charge levels, are unchecked."], "members": [{"member": "perfect basal screw dislocation (shuffle set)", "note": "Its charge is −2 at the core and −2 in the perfect crystal.", "r²SCAN": 0.94, "HSE06": 1.0, "dielectric-dependent r²SCAN hybrid": 1.02}, {"member": "threading edge (a-type) dislocation (8 ring)", "note": "Its charge is −1 at the core and −2 in the perfect crystal. Its record lists doubts.", "r²SCAN": 2.32, "HSE06": 2.47, "dielectric-dependent r²SCAN hybrid": 2.47}, {"member": "threading screw (c-type) dislocation", "note": "Its charge is 0 at the core and −2 in the perfect crystal.", "r²SCAN": 2.77, "HSE06": 3.78, "dielectric-dependent r²SCAN hybrid": 3.52}, {"member": "threading mixed (a+c) dislocation", "note": "Its charge is 0 at the core and −2 in the perfect crystal. Its record lists doubts.", "r²SCAN": 2.06, "HSE06": 3.03, "dielectric-dependent r²SCAN hybrid": 2.86}], "agreement": {"margin": 0.03, "all methods": {"on_each_member's_sign": {"agree": 4, "disagree": 0}, "on_each_pair's_order": {"agree": 5, "disagree": 1}}, "HSE06 against r²SCAN": {"on_each_member's_sign": {"agree": 4, "disagree": 0}, "on_each_pair's_order": {"agree": 5, "disagree": 1}, "mean_difference": 0.547, "mean_absolute_difference_as_percent_of_the_mean_size": 27.1, "mean_absolute_difference_in_changes_between_members_as_percent_of_their_mean_size": 63.8}, "dielectric-dependent r²SCAN hybrid against r²SCAN": {"on_each_member's_sign": {"agree": 4, "disagree": 0}, "on_each_pair's_order": {"agree": 5, "disagree": 1}, "mean_difference": 0.445, "mean_absolute_difference_as_percent_of_the_mean_size": 22.0, "mean_absolute_difference_in_changes_between_members_as_percent_of_their_mean_size": 48.0}}}]}